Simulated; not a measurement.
{"formula": "PtCuAu6", "space_group": "P4/mmm", "property": "Mössbauer parameters", "of": {"nucleus": "197Au"}, "method": {"name": "r²SCAN", "program": "dft", "known_error": "Those of linear gold(I) were 11 to 38% too small, and those of square-planar gold(III) up to 1.9 mm/s off, most of all where the measured one is near zero."}, "notes": ["Spin–orbit coupling is left out, which can move the gradients at and beside Pt and Au. In our tests it moved some heavy elements' by next to nothing, and Bi's in Bi₂Se₃ by over half."], "structure": {"cell": {"a": 5.718, "c": 4.05}, "sites": [["Pt", "1a", 0, 0, 0], ["Cu", "1c", 0.5, 0.5, 0], ["Au", "2f", 0, 0.5, 0], ["Au", "4k", 0.2545, 0.2545, 0.5]], "relaxed_in": "r²SCAN", "starting_structure": "a calculated one from the Alexandria database"}, "values": {"sites": {"Au1": {"isomer_shift_mm_per_s": null, "quadrupole_splitting_mm_per_s": -0.85, "Vzz_1e21_V_per_m2": -7.38, "asymmetry": 0.72, "Vzz_axis": "at right angles to c (towards a neighbouring Pt)"}, "Au2": {"isomer_shift_mm_per_s": null, "quadrupole_splitting_mm_per_s": 0.17, "Vzz_1e21_V_per_m2": 1.6, "asymmetry": 0.02, "Vzz_axis": "at right angles to c"}}}, "ground_state": {"method": "r²SCAN", "program": "dft", "energy_above_hull_meV_per_atom": 49, "magnetic_order": "none"}, "notes_on_the_results": {"notes": ["The parameters are for atoms at rest. Velocities are for the γ ray of 77.3 keV. The splitting has the sign of eQVzz, for the ground level's tabulated quadrupole moment Q of +547 mb (Stone, IAEA, INDC(NDS)-0833, 2021). A site's number counts its element's sites in the structure's order.", "At Au1 the isomer shift comes out as −0.25 mm/s.", "At Au2 the isomer shift comes out as −0.35 mm/s.", "By Löwdin's projections in the DFT code, Au1's d orbitals hold 9.75 electrons, and dxy + dx²−y² − (dxz + dyz)/2 − dz² is +0.02, with z along the axis of Vzz; Au2's d orbitals hold 9.76 electrons, and dxy + dx²−y² − (dxz + dyz)/2 − dz² is 0.00, with z along the axis of Vzz. These counts move charge from anions to cations, so they compare only between sites with like neighbours, and to about 0.03 electron. A positive imbalance makes Vzz more positive, but uneven p orbitals, which aren't counted, often outweigh it.", "The isomer shift is against a source in Pt, from the density at the nucleus by a straight line that is fitted to the measured shifts of 12 sites. It misses those by nearly a fifth of their range, so the shift isn't given as a value."]}, "run_times": {"this_property": ["r²SCAN single point with electric field gradients (8 atoms, 2,744 k-points): 26 s on 4 vCPUs (AMD EPYC).", "r²SCAN single point with electric field gradients on a coarser k-mesh as a check (8 atoms, 1,408 k-points): 54 s on 4 vCPUs (Intel Xeon).", "r²SCAN single point (8 atoms, 648 k-points): 28 s on 4 vCPUs (AMD EPYC).", "Together these used 7.2 vCPU-minutes."]}}